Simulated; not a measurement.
{"formula": "TlLa5S8", "space_group": "I-4", "property": "elastic stiffness", "method": {"name": "r²SCAN, from the stresses under strains of about 1% with the atoms relaxed, at 0 K", "program": "dft", "known_error": "In our tests of r²SCAN on semiconductors and insulators without moments, the bulk modulus was typically 6% from the measured one (167 crystals), and the shear modulus 4%, mostly too high (57)."}, "notes": ["The constants are the independent ones, in Voigt's notation, with x along a and y in the plane of a and b.", "The first three moduli are a polycrystal's, as Hill's means of Reuss's and Voigt's bounds, and they give the sound speeds and the Debye temperature. The hydrostatic bulk modulus is a single crystal's, in the limit of zero pressure. The minimum conductivity is Cahill's estimate of what vibrations alone would carry in the same solid fully disordered, at high temperature, and isn't the crystal's.", "An elastically stable crystal can still have unstable vibrations.", "The values leave out spin–orbit coupling.", "The remaining notes are on the crystal's structure and ground state.", "The gap in r²SCAN is typically 20 to 30% too narrow, by our tests."], "structure": {"cell": {"a": 8.886, "c": 8.743}, "sites": [["Tl", "2a", 0, 0, 0], ["La", "2c", 0, 0.5, 0.25], ["La", "8g", 0.1346, 0.2525, 0.6299], ["S", "8g", 0.0741, 0.1842, 0.3136], ["S", "8g", 0.0777, 0.3373, 0.9476]], "relaxed_in": "r²SCAN", "starting_structure": "a calculated one from the Materials Project"}, "values": {"bulk_modulus_GPa": 66.8, "shear_modulus_GPa": 31.4, "young_modulus_GPa": 81.4, "poisson_ratio": 0.3, "elastically_stable": true, "elastic_constants_GPa": {"C11": 119, "C12": 34.7, "C13": 40.2, "C33": 133, "C44": 30.9, "C66": 19.3, "C16": -8.1}, "density_g_per_cm3": 5.56, "hydrostatic_bulk_modulus_GPa": 66.6, "bulk_modulus_bounds_GPa": [66.6, 66.9], "shear_modulus_bounds_GPa": [29.4, 33.3], "universal_anisotropy_index": 0.67, "bulk_over_shear_modulus": 2.13, "young_moduli_along_x_y_z_GPa": [97.4, 97.4, 112], "linear_compressibilities_along_x_y_z_per_TPa": [5.38, 5.38, 4.27], "longitudinal_sound_speed_km_per_s": 4.42, "transverse_sound_speed_km_per_s": 2.38, "mean_sound_speed_km_per_s": 2.65, "debye_temperature_K": 271, "minimum_lattice_thermal_conductivity_W_per_m_K": 0.6}, "measured": ["Measured on TlLa5S8 (Th3P4 type, I-43d): density 5.63 g/cm³ (X-ray density)."], "ground_state": {"method": "r²SCAN", "program": "dft", "energy_above_hull_meV_per_atom": 10, "magnetic_order": "none"}, "run_times": {"this_property": ["r²SCAN relaxation in a fixed cell for the elastic constants, 5 runs (14 atoms, 4×4×4 k-mesh): from 8 s (1 step) to 42 s (4 steps) on 16 vCPUs (Intel Xeon), summing to 2.0 min."]}}